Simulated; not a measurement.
{"formula": "Rb2YAcSe4", "space_group": "P2/m", "property": "band gap", "method": {"name": "HSE06, without phonons or spin–orbit coupling, but for the values that name the coupling", "program": "dft", "known_error": "In our tests on 150 semiconductors to which it gave 1 to 4 eV, HSE06 missed the measured gap by 0.3 eV on average, and was up to about 1 eV too narrow in ionic ones."}, "notes": ["The change that spin–orbit coupling makes to the gap is from HSE06 made self-consistent with it.", "In our tests on 16 gaps under 4 eV, HSE06 with the coupling was 0.2 eV narrower than measured on average, and it can be 1 eV narrower in an ionic crystal.", "Coordinates of k are in the reciprocal axes of the conventional cell."], "values": {"band_gap_eV": 2.95, "gap_type": "indirect, but nearly direct", "valence_top_at": "Γ", "conduction_bottom_at": "zone-boundary point k = (0.5, 0.5, −0.5)", "least_direct_gap_eV": 2.97, "least_direct_gap_at": "Γ", "band_gap_with_spin_orbit_eV": 2.79, "least_direct_gap_with_spin_orbit_eV": 2.81}, "structure": {"cell": {"a": 7.621, "b": 4.389, "c": 8.305, "beta": 107.67}, "sites": [["Rb", "1a", 0, 0, 0], ["Rb", "1e", 0.5, 0.5, 0], ["Y", "1f", 0, 0.5, 0.5], ["Ac", "1g", 0.5, 0, 0.5], ["Se", "2m", 0.2171, 0, 0.7], ["Se", "2n", 0.246, 0.5, 0.2924]], "relaxed_in": "r²SCAN+rVV10", "starting_structure": "a calculated one from the Alexandria database"}, "ground_state": {"method": "r²SCAN+rVV10", "program": "dft", "energy_above_hull_meV_per_atom": 23, "band_gap_eV": 2.47, "band_gap_with_spin_orbit_eV": 2.32, "magnetic_order": "none"}, "run_times": {"this_property": ["HSE06 single point with band energies, 2 runs (8 atoms): 7 s (18 k-points, bands at 1 k-point) and 42 s (48 k-points, bands at 5 k-points) on 16 vCPUs.", "HSE06+SOC single point with band energies (8 atoms, 18 k-points, bands at 1 k-point): 6.4 min on 32 vCPUs (Intel Xeon).", "Together these used 3.6 vCPU-hours."]}}